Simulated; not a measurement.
{"series": "Splitting the dimer of GeZ2, in the gas", "what_changes": "the ligand Z", "about": "These values are gathered from the members' own records, and the series may have further members that aren't given here. A pair of members is compared in the methods that have both. The methods disagree on it if two put it in opposite orders, each by more than any stated margin, and it's otherwise too close to tell if one is within that margin. Signs are counted likewise. A percentage is null where the mean size is within the margin. Agreement between methods doesn't show that they're right.", "quantities": [{"quantity": "the reaction's enthalpy at 298 K, in kJ/mol", "methods_and_checks": ["Single points, in Gaussian bases, on PBE0-D3(BJ) structures, with shared vibrational and spin–orbit terms. CCSD(T) is in a triple-zeta basis, with MP2's correction to quadruple zeta. A member may never have been made. The check that follows covers only the members that are marked as within it. On 20 measured enthalpies of splitting dimers (halides of Li, Na, K, Al, Ga, In, Sn and Fe, and Al2Me6), ωB97M-V is off by a mean of 5 kJ/mol (3.1%), and passes the marks that were set beforehand."], "members": [{"member": "GeH2 (Z = H)", "note": "The dimer is held by a bond between its centres, with no bridge. ωB97M-V's reaction energy is 32 kJ/mol below CCSD(T)'s 202 (both electronic), so the main value is unsure.", "ωB97M-V": 156.8, "PBE0-D3(BJ)": 197.6, "r²SCAN-D4": 214.1, "ωB97M(2)": 178.7, "CCSD(T)": 188.3}, {"member": "GeMe2 (Z = Me)", "note": "The dimer is held by a bond between its centres, with no bridge. ωB97M-V's reaction energy is 33 kJ/mol below CCSD(T)'s 175 (both electronic), so the main value is unsure. Its own record has more doubts.", "ωB97M-V": 127.9, "PBE0-D3(BJ)": 167.3, "r²SCAN-D4": 177.8, "ωB97M(2)": 150.1, "CCSD(T)": 161.1}, {"member": "GeEt2 (Z = Et)", "note": "The dimer is held by a bond between its centres, with no bridge. ωB97M-V's reaction energy is 34 kJ/mol below CCSD(T)'s 186 (both electronic), so the main value is unsure.", "ωB97M-V": 136.9, "PBE0-D3(BJ)": 174.7, "r²SCAN-D4": 183.9, "ωB97M(2)": 158.9, "CCSD(T)": 171.1}, {"member": "GeF2 (Z = F)", "note": "The dimer is bridged by 2 F.", "ωB97M-V": 94.6, "PBE0-D3(BJ)": 89.0, "r²SCAN-D4": 97.7, "ωB97M(2)": 88.2, "CCSD(T)": 86.9}, {"member": "GeCl2 (Z = Cl)", "note": "The dimer is bridged by 2 Cl.", "ωB97M-V": 71.5, "PBE0-D3(BJ)": 78.4, "r²SCAN-D4": 76.2, "ωB97M(2)": 69.1, "CCSD(T)": 65.8}, {"member": "GeBr2 (Z = Br)", "note": "The dimer is bridged by 2 Br.", "ωB97M-V": 77.5, "PBE0-D3(BJ)": 87.1, "r²SCAN-D4": 81.0, "ωB97M(2)": 77.1, "CCSD(T)": 76.0}, {"member": "GeI2 (Z = I)", "note": "The dimer is bridged by 2 I.", "ωB97M-V": 88.5, "PBE0-D3(BJ)": 100.9, "r²SCAN-D4": 88.2, "ωB97M(2)": 89.8, "CCSD(T)": 89.4}, {"member": "Ge(NH2)2 (Z = NH2, amido)", "note": "The dimer is bridged by 2 NH2.", "ωB97M-V": 73.8, "PBE0-D3(BJ)": 82.5, "r²SCAN-D4": 79.9, "ωB97M(2)": 76.5, "CCSD(T)": 79.2}, {"member": "Ge(NMe2)2 (Z = NMe2, dimethylamido)", "note": "The dimer is bridged by 2 NMe2.", "ωB97M-V": 85.1, "PBE0-D3(BJ)": 80.5, "r²SCAN-D4": 76.8, "ωB97M(2)": 86.6, "CCSD(T)": 88.6}, {"member": "Ge(NEtMe)2 (Z = NEtMe, ethylmethylamido)", "note": "The dimer is bridged by 2 NEtMe.", "ωB97M-V": 77.2, "PBE0-D3(BJ)": 71.3, "r²SCAN-D4": 67.1, "ωB97M(2)": 76.9}, {"member": "Ge(NEt2)2 (Z = NEt2, diethylamido)", "note": "The dimer is bridged by 2 NEt2.", "ωB97M-V": 74.7, "PBE0-D3(BJ)": 68.4, "r²SCAN-D4": 63.4, "ωB97M(2)": 72.3}, {"member": "Ge(OH)2 (Z = OH, hydroxo)", "note": "The dimer is bridged by 2 OH.", "ωB97M-V": 93.3, "PBE0-D3(BJ)": 91.8, "r²SCAN-D4": 94.4, "ωB97M(2)": 89.1, "CCSD(T)": 88.5}, {"member": "Ge(OMe)2 (Z = OMe, methoxo)", "note": "The dimer is bridged by 2 OMe.", "ωB97M-V": 108.9, "PBE0-D3(BJ)": 102.4, "r²SCAN-D4": 103.3, "ωB97M(2)": 104.1, "CCSD(T)": 105.7}, {"member": "Ge(OEt)2 (Z = OEt, ethoxo)", "note": "The dimer is bridged by 2 OEt.", "ωB97M-V": 110.9, "PBE0-D3(BJ)": 105.4, "r²SCAN-D4": 104.9, "ωB97M(2)": 106.1, "CCSD(T)": 107.8}, {"member": "Ge(OiPr)2 (Z = OiPr, isopropoxo)", "note": "The dimer is bridged by 2 OiPr.", "ωB97M-V": 109.9, "PBE0-D3(BJ)": 102.3, "r²SCAN-D4": 100.6, "ωB97M(2)": 101.7}, {"member": "Ge(OtBu)2 (Z = OtBu, tert-butoxo)", "note": "The dimer is bridged by 2 OtBu.", "ωB97M-V": 108.4, "PBE0-D3(BJ)": 99.5, "r²SCAN-D4": 102.3, "ωB97M(2)": 100.4}], "agreement": {"margin": 4.0, "all methods": {"on_each_member's_sign": {"agree": 16, "disagree": 0}, "on_each_pair's_order": {"agree": 91, "disagree": 4, "too_close_to_tell": 25}}, "PBE0-D3(BJ) against ωB97M-V": {"on_each_member's_sign": {"agree": 16, "disagree": 0}, "on_each_pair's_order": {"agree": 94, "disagree": 4, "too_close_to_tell": 22}, "mean_difference": 6.45, "mean_absolute_difference_as_percent_of_the_mean_size": 13.0, "mean_absolute_difference_in_changes_between_members_as_percent_of_their_mean_size": 65.8}, "r²SCAN-D4 against ωB97M-V": {"on_each_member's_sign": {"agree": 16, "disagree": 0}, "on_each_pair's_order": {"agree": 99, "disagree": 2, "too_close_to_tell": 19}, "mean_difference": 7.23, "mean_absolute_difference_as_percent_of_the_mean_size": 14.4, "mean_absolute_difference_in_changes_between_members_as_percent_of_their_mean_size": 79.8}, "ωB97M(2) against ωB97M-V": {"on_each_member's_sign": {"agree": 16, "disagree": 0}, "on_each_pair's_order": {"agree": 100, "disagree": 0, "too_close_to_tell": 20}, "mean_difference": 1.86, "mean_absolute_difference_as_percent_of_the_mean_size": 7.1, "mean_absolute_difference_in_changes_between_members_as_percent_of_their_mean_size": 38.4}, "CCSD(T) against ωB97M-V": {"on_each_member's_sign": {"agree": 12, "disagree": 0}, "on_each_pair's_order": {"agree": 57, "disagree": 0, "too_close_to_tell": 9}, "mean_difference": 6.89, "mean_absolute_difference_as_percent_of_the_mean_size": 11.0, "mean_absolute_difference_in_changes_between_members_as_percent_of_their_mean_size": 55.1}}}]}